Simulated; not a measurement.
{"formula": "Ga2Se3", "space_group": "Cc", "property": "the gap in a hybrid made for molecules, with unscreened exchange at long range", "method": {"name": "a long-range corrected hybrid, starting from the crystal as relaxed in r²SCAN", "program": "dft", "settings": {"hybrid": "LC-wPBE"}, "run_in": "LC-ωPBE", "as_run": ["The DFT code calculated the crystal as relaxed in r²SCAN, with no atom moved, in LC-ωPBE, which has no exact exchange at short range and 100% at long range, on PBE."], "in_general": "CAM-B3LYP (Yanai et al., 2004) and LC-ωPBE (Vydrov and Scuseria, 2006) lack a crystal's screening. Spin–orbit coupling and zero-point motion are left out. Allowing for those, in our tests CAM-B3LYP's gaps were 1 to 3 eV too wide in semiconductors and main-group oxides, and LC-ωPBE's 4 to 5, reaching 5 and 7 with partly filled d shells. CAM-B3LYP was within about 1 eV in alkali halides and alkaline-earth fluorides. The DFT code gives the levels and the moments. Our own scripts find the band edges, taking levels between the k-mesh's points from a like hybrid of shorter range."}, "notes": ["The DFT code calculated the crystal as relaxed in r²SCAN, with no atom moved, in LC-ωPBE, which has no exact exchange at short range and 100% at long range, on PBE."], "values": {"band_gap_by_LC-ωPBE_in_eV": 6.71}, "structure": {"cell": {"a": 6.727, "b": 11.829, "c": 6.696, "beta": 108.6}, "sites": [["Ga", "4a", 0, 0.085, 0], ["Ga", "4a", 0.032, 0.2514, 0.5036], ["Se", "4a", 0.1342, 0.4146, 0.3631], ["Se", "4a", 0.145, 0.2565, 0.8898], ["Se", "4a", 0.1617, 0.0782, 0.3849]], "relaxed_in": "r²SCAN", "starting_structure": "a measured one from the Crystallography Open Database"}, "notes_on_the_results": {"notes": ["Band gap (LC-ωPBE): 6.71 eV, direct, at Γ. r²SCAN's own gap is 1.62 eV, and direct."]}, "run_times": {"this_calculation": ["LC-ωPBE single point (10 atoms, 36 k-points): 54 s on 16 vCPUs (AMD EPYC).", "The DFT code, double-range-separated hybrid single point with band energies (10 atoms, 36 k-points, bands at 3 k-points): 71 s on 16 vCPUs (AMD EPYC).", "Together these used 33 vCPU-minutes."]}}